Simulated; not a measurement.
{"formula": "LaPt2Al3", "space_group": "P6/mmm", "property": "Bader charges", "method": {"name": "r²SCAN, with Bader's analysis of the density", "program": "our DFT code", "known_error": "In our tests on over 100 crystals, our DFT code's and VASP's mean charges of an element differed by 0.01 e in the median, and by about 0.3 e at most, in perchlorates, where our DFT code's match a calculation with all the electrons."}, "notes": ["A Bader charge is not an oxidation state: in a salt it's usually smaller, and in an alloy it also counts how the atoms share the space.", "Our own script averages the atoms' charges, and gives any maximum of the density on a bond between two like atoms of a non-metal or metalloid to those atoms.", "Electrons between the atoms, as in an electride, count as an atom's unless the density has a maximum there.", "The values leave out spin–orbit coupling."], "structure": {"cell": {"a": 5.544, "c": 4.188}, "sites": [["La", "1a", 0, 0, 0], ["Pt", "2c", "1/3", "2/3", 0], ["Al", "3g", 0.5, 0, 0.5]], "relaxed_in": "r²SCAN", "starting_structure": "a calculated one from the Open Quantum Materials Database"}, "values": {"mean_charges_e": {"La": 1.53, "Pt": -2.76, "Al": 1.33}, "mean_basin_volumes_Å3": {"La": 21.3, "Pt": 29.1, "Al": 10.7}}, "ground_state": {"method": "r²SCAN", "program": "our DFT code", "energy_above_hull_meV_per_atom": 76, "magnetic_order": "none"}, "notes_on_the_results": {"notes": ["The remaining notes are on the crystal's structure and ground state.", "Another structure of this formula, one from Alexandria in space group C2/m, lies 56 meV per atom below the crystal."]}, "run_times": {"this_property": ["Our DFT code, r²SCAN single point with Bader charges (6 atoms, 972 k-points): 31 s on 4 vCPUs (Intel Xeon)."]}}